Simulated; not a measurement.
{"material": "amorphous Al₃₆La₃₃Hf₃₁ oxynitride with 26% N", "family": "amorphous high-κ oxides", "design": {"base": "Al", "second": "Hf", "second_percent": 31, "third": "La", "third_percent": 33, "fourth": null, "fourth_percent": 0, "nitrogen": 26}, "nominal_atomic_percent": {"Al": 14.61, "Hf": 12.58, "La": 13.39, "N": 15.45, "O": 43.97}, "method": "One cell of this glass, which learned potentials quenched from the melt and DFT then relaxed. One cell's values scatter about the glass's. Springs kept the hot anions from pairing. So fast a quench leaves more disorder than a real glass has, and the composition may really crystallise or unmix. VASP then calculated the cells in r²SCAN+rVV10 at one k-point, without spin. A cell counts as relaxed if no force is over 0.15 eV/Å. A learned potential proposes how the ions follow a strain or a field, and directions in which it slides are pinned. That can leave one cell's modulus a fifth too high. The moduli are Voigt's averages, an upper bound. Neighbours are counted within 1.32 times the cation's usual distance to its three nearest anions, and their means are over the cations. The mean bond length averages each kind of bond's median. The formation energy is from the elements' crystals and molecules, whose runs had their own cutoff and k-meshes, with no correction. The electrons' responses are plain r²SCAN's. The spectrum is of independent electrons on a finer mesh, with the empty bands raised by HSE06's shift. Tauc's line is fitted where α is 30,000 to 200,000 per cm, and no gap is given where it ends well below the cells' lowest transitions. The index is at 633 nm, from ε∞ in a finite field, with that spectrum's dispersion.", "check_against_measurements": {"summary": "Against measurements on dense films and bulk glasses of oxides and oxynitrides, this method's mean error, and its root-mean-square error in a change, were: density 1% low and 5% (45 cases); Young's modulus 18% low and 21% (29 cases); index 1% high and 3% (34 cases); dielectric constant κ 3% low and 37% (76 cases); Tauc gap 13% low and 23% (31 cases, and 1 with no value). Over amorphous materials of all sorts, they were 1% high and 2% for 50 bond lengths, and 1% high and 13% for 53 coordination numbers. No formation energy or thermal conductivity was compared.", "properties": {"density": {"bar": "met", "least_change_taken_as_resolved": "12%"}, "Young's modulus": {"bar": "missed, with an error in a change of 21% (23% among films), against a bar of 11% and 64% for predicting no change", "least_change_taken_as_resolved": "26%"}, "refractive index": {"bar": "missed, with an error in a change of 4.1% among films, against a bar of 3.5% and 19% for predicting no change", "least_change_taken_as_resolved": "7%"}, "dielectric constant κ": {"bar": "missed, with an error in a change of 37% (45% among films), against a bar of 15% and 90% for predicting no change", "least_change_taken_as_resolved": "57%"}, "Tauc gap": {"bar": "missed, with an error in a change of 23%, against a bar of 9% and 39% for predicting no change", "least_change_taken_as_resolved": "26%"}, "mean bond length": {"bar": "missed, with an error in a change of 2.7% among films, against a bar of 2% and 22% for predicting no change", "least_change_taken_as_resolved": "4%"}, "mean coordination number": {"bar": "missed, with an error in a change of 13% (15% among films), against a bar of 10% and 69% for predicting no change", "least_change_taken_as_resolved": "17%"}}}, "known_limit": "In the comparison with measurements, five of nine films with much La or Zr had a calculated κ of 1.6 to 1.8 times the measured one, though two of LaLuO₃ had a third too little. So a rise in κ that comes from adding either may not be real.", "atoms_in_the_cell": {"Al": 14, "Hf": 12, "La": 13, "N": 15, "O": 42}, "density_g_per_cm3": 6.438, "youngs_modulus_gpa": 115.048, "mean_coordination": 5.308, "mean_bond_length_angstrom": 2.197, "formation_energy_ev_per_atom": -2.99, "static_dielectric_constant": 19.334, "refractive_index": 2.107, "tauc_gap_ev": 3.963, "bulk_modulus_gpa": 110.616, "shear_modulus_gpa": 43.36, "electronic_dielectric_constant": 4.266, "hse06_gap_between_levels_at_gamma_ev": 3.949, "failures": [], "structure_from_the_learned_potential": {"cubic_cell_side_angstrom": 11.042, "positions_angstrom": {"Al": [[5.206, 8.532, 10.928], [5.151, 4.947, 3.763], [7.493, 6.127, 10.149], [9.738, 1.496, 0.364], [7.945, 10.875, 9.67], [1.199, 9.08, 2.787], [1.649, 1.838, 10.265], [7.094, 1.384, 3.974], [9.572, 3.132, 5.797], [7.997, 5.421, 7.357], [0.486, 10.157, 0.066], [0.483, 8.869, 5.917], [0.582, 3.174, 1.956], [6.433, 3.503, 5.878]], "Hf": [[10.849, 0.235, 7.492], [1.723, 2.7, 6.959], [4.824, 4.592, 8.494], [4.97, 8.212, 7.397], [3.76, 7.885, 2.978], [3.494, 10.8, 1.032], [2.799, 6.34, 5.944], [6.279, 9.984, 2.871], [0.24, 5.918, 3.393], [10.764, 5.662, 6.505], [9.556, 8.234, 8.362], [6.34, 6.614, 1.631]], "La": [[2.002, 8.075, 9.176], [9.236, 8.393, 0.985], [3.508, 10.421, 5.088], [8.541, 4.138, 2.623], [10.734, 4.991, 10.169], [2.924, 5.251, 0.881], [7.759, 7.247, 4.661], [3.213, 2.572, 3.657], [7.987, 2.746, 8.676], [4.438, 1.056, 8.354], [10.418, 0.453, 3.642], [5.592, 2.568, 0.737], [7.542, 10.42, 6.373]], "N": [[2.932, 9.754, 2.728], [9.886, 9.483, 6.681], [10.87, 1.726, 6.087], [6.737, 5.655, 3.349], [4.432, 7.258, 1.167], [6.919, 5.146, 8.791], [4.001, 6.26, 7.632], [7.85, 2.417, 5.355], [10.144, 4.638, 4.695], [5.319, 8.68, 3.995], [7.978, 10.736, 3.939], [10.939, 9.743, 1.731], [9.479, 4.167, 7.431], [5.354, 10.092, 0.875], [0.841, 7.066, 5.414]], "O": [[1.592, 4.658, 6.462], [0.305, 0.849, 10.9], [4.579, 4.328, 10.426], [9.329, 2.939, 10.491], [5.457, 0.589, 4.087], [3.264, 1.161, 10.389], [5.06, 10.297, 6.982], [9.141, 6.768, 9.993], [1.702, 4.378, 2.873], [3.227, 3.218, 8.237], [0.824, 9.734, 4.419], [1.494, 6.336, 10.538], [7.076, 2.306, 2.459], [9.019, 0.596, 8.36], [3.982, 1.522, 1.84], [7.353, 8.244, 2.273], [6.536, 0.917, 9.484], [4.595, 4.194, 2.251], [1.106, 1.6, 8.562], [9.696, 7.019, 2.94], [1.381, 9.902, 7.149], [4.481, 8.657, 9.32], [1.342, 3.273, 0.225], [1.227, 1.765, 2.914], [10.778, 9.217, 9.762], [2.173, 9.737, 10.859], [6.754, 8.202, 6.614], [5.008, 3.637, 4.897], [1.657, 7.329, 2.678], [6.69, 7.568, 10.761], [2.976, 1.568, 6.0], [0.184, 6.83, 8.206], [7.453, 5.221, 0.647], [6.966, 5.177, 5.996], [9.997, 2.204, 1.96], [3.812, 6.082, 4.231], [10.642, 4.803, 1.628], [8.717, 0.068, 0.173], [8.995, 6.8, 6.888], [5.798, 2.982, 7.486], [3.373, 8.294, 6.108], [7.946, 9.284, 8.971]]}}, "structure_relaxed_by_dft": {"cubic_cell_side_angstrom": 11.034, "positions_angstrom": {"Al": [[5.213, 8.525, 10.921], [5.139, 4.951, 3.769], [7.496, 6.125, 10.146], [9.73, 1.483, 0.378], [7.924, 10.873, 9.666], [1.202, 9.081, 2.78], [1.645, 1.835, 10.256], [7.091, 1.375, 3.966], [9.564, 3.135, 5.798], [7.993, 5.425, 7.353], [0.486, 10.145, 0.059], [0.482, 8.859, 5.915], [0.584, 3.174, 1.955], [6.428, 3.494, 5.871]], "Hf": [[10.844, 0.228, 7.511], [1.701, 2.696, 6.941], [4.815, 4.583, 8.48], [4.972, 8.2, 7.392], [3.762, 7.885, 2.983], [3.497, 10.776, 1.013], [2.792, 6.321, 5.933], [6.254, 9.987, 2.885], [0.252, 5.916, 3.393], [10.751, 5.669, 6.502], [9.544, 8.227, 8.359], [6.34, 6.601, 1.628]], "La": [[2.009, 8.063, 9.157], [9.207, 8.412, 0.989], [3.479, 10.4, 5.116], [8.537, 4.138, 2.63], [10.722, 4.973, 10.173], [2.922, 5.237, 0.89], [7.776, 7.261, 4.647], [3.247, 2.548, 3.641], [7.983, 2.752, 8.664], [4.426, 1.069, 8.333], [10.418, 0.462, 3.667], [5.606, 2.547, 0.714], [7.535, 10.418, 6.385]], "N": [[2.927, 9.763, 2.728], [9.88, 9.484, 6.676], [10.854, 1.716, 6.102], [6.723, 5.674, 3.355], [4.433, 7.262, 1.17], [6.906, 5.155, 8.783], [3.994, 6.254, 7.624], [7.843, 2.405, 5.343], [10.136, 4.63, 4.68], [5.305, 8.69, 4.028], [7.968, 10.714, 3.953], [10.927, 9.74, 1.728], [9.487, 4.171, 7.433], [5.364, 10.09, 0.871], [0.828, 7.054, 5.376]], "O": [[1.583, 4.652, 6.463], [0.304, 0.845, 10.893], [4.585, 4.311, 10.418], [9.308, 2.923, 10.496], [5.436, 0.613, 4.062], [3.256, 1.146, 10.362], [5.045, 10.28, 6.992], [9.143, 6.772, 9.98], [1.693, 4.379, 2.871], [3.217, 3.214, 8.214], [0.836, 9.724, 4.42], [1.51, 6.299, 10.504], [7.09, 2.283, 2.442], [9.017, 0.596, 8.373], [3.98, 1.517, 1.8], [7.322, 8.253, 2.286], [6.529, 0.948, 9.482], [4.612, 4.191, 2.252], [1.108, 1.604, 8.558], [9.682, 7.004, 2.914], [1.39, 9.888, 7.155], [4.487, 8.634, 9.315], [1.339, 3.267, 0.224], [1.233, 1.773, 2.923], [10.762, 9.23, 9.739], [2.171, 9.717, 10.847], [6.757, 8.189, 6.616], [4.99, 3.654, 4.913], [1.663, 7.334, 2.669], [6.703, 7.566, 10.767], [2.957, 1.568, 5.969], [0.195, 6.862, 8.168], [7.471, 5.216, 0.653], [6.986, 5.154, 5.987], [10.001, 2.196, 1.968], [3.799, 6.079, 4.212], [10.629, 4.786, 1.62], [8.698, 0.062, 0.18], [8.985, 6.802, 6.888], [5.797, 2.97, 7.481], [3.346, 8.264, 6.119], [7.928, 9.287, 8.955]]}}, "run_times": ["melt and quench on the learned potential PET-MAD-S 1.6 (with VASP's single points, to correct its pressure), 6 runs (96 to 101 atoms): 7,631 to 8,719 s each on 4 vCPUs (AMD EPYC).", "r²SCAN+rVV10 relaxation in VASP, 6 runs (96 to 101 atoms): 594 to 1,578 s each on 16 vCPUs (AMD EPYC, Intel Xeon).", "r²SCAN response to a field in VASP, 4 runs (96 to 99 atoms): 1,276 to 2,830 s each on 16 vCPUs (AMD EPYC, Intel Xeon).", "r²SCAN+rVV10 force constants in VASP, 4 runs (96 to 99 atoms): 608 to 2,273 s each on 16 vCPUs (AMD EPYC, Intel Xeon).", "r²SCAN+rVV10 elastic constants in VASP, 6 runs (96 to 101 atoms): 1,323 to 3,138 s each on 16 vCPUs (AMD EPYC, Intel Xeon).", "HSE06 levels in VASP, 4 runs (96 to 99 atoms): 352 to 442 s each on 16 vCPUs (AMD EPYC).", "r²SCAN optical spectrum in VASP, 4 runs (96 to 99 atoms): 651 to 1,446 s each on 16 vCPUs (AMD EPYC, Intel Xeon)."]}